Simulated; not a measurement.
{"formula": "BaAcAlTe4", "space_group": "P2_1/m", "property": "electric field gradients and quadrupole couplings", "method": {"name": "r²SCAN+rVV10", "program": "dft", "known_error": "In our tests on 74 crystals, 83 quadrupole couplings of various elements lay typically 10% from the measured ones, and within 25% four times in five, though small ones can be far off."}, "notes": ["The gradients are for atoms at rest. Vzz is the tensor's principal value of largest size. A coupling is the size of eQVzz/h, for the isotope's tabulated quadrupole moment Q (Stone, IAEA, INDC(NDS)-0833, 2021). A site's number counts its element's sites in the structure's order.", "Spin–orbit coupling is left out, which can move the gradients at and beside Te. In our tests it moved some heavy elements' by next to nothing, and Bi's in Bi₂Se₃ by over half.", "We haven't compared a gradient at Ac with measurement, so the known error doesn't cover it.", "The remaining notes are on the crystal's structure and ground state.", "Without spin–orbit coupling, a narrow gap in r²SCAN+rVV10 of a compound of Sb, Te, Hg or Tl can be too wide as well as too narrow.", "With spin–orbit coupling a gap in r²SCAN+rVV10 is usually too narrow, so it needn't be nearer the real one than the gap without."], "caution": "Some of these results are doubtful; see the notes after them.", "structure": {"cell": {"a": 7.527, "b": 7.594, "c": 9.392, "beta": 107.79}, "sites": [["Ba", "2e", 0.2503, 0.25, 0.0624], ["Al", "2e", 0.7753, 0.25, 0.6908], ["Ac", "2e", 0.2332, 0.25, 0.5579], ["Te", "2e", 0.5842, 0.25, 0.4092], ["Te", "2e", 0.5856, 0.25, 0.8788], ["Te", "4f", 0.0105, 0.5102, 0.7438]], "relaxed_in": "r²SCAN+rVV10", "starting_structure": "a calculated one from the Alexandria database"}, "values": {"sites": {"Ba": {"Vzz_1e21_V_per_m2": -4.18, "asymmetry": 0.13, "isotope": "137Ba", "quadrupole_coupling_size_MHz": 23.9, "highest_NQR_line_MHz": 12.0}, "Al": {"Vzz_1e21_V_per_m2": -0.35, "asymmetry": 0.18, "Vzz_axis": "along a", "isotope": "27Al", "quadrupole_coupling_size_MHz": 1.22, "highest_NQR_line_MHz": 0.365}, "Ac": {"Vzz_1e21_V_per_m2": 16.8, "asymmetry": 0.96}, "Te1": {"Vzz_1e21_V_per_m2": 18.7, "asymmetry": 0.19}, "Te2": {"Vzz_1e21_V_per_m2": 21.7, "asymmetry": 0.02}, "Te3": {"Vzz_1e21_V_per_m2": 13.7, "asymmetry": 0.23}}}, "ground_state": {"method": "r²SCAN+rVV10", "program": "dft", "energy_above_hull_meV_per_atom": 22, "magnetic_order": "none"}, "notes_on_the_results": {"notes": ["By Löwdin's projections, Al's p orbital along the axis of Vzz holds 0.65 electrons, and the two across it 0.64 each on average. These counts move charge from anions to cations, so they compare only between sites with like neighbours, and to about 0.03 electron. In our tests an imbalance of under 0.2 electron followed the gradient poorly.", "Where the asymmetry is near 1, Vzz's sign and axis say little."]}, "run_times": {"this_property": ["r²SCAN+rVV10 single point with electric field gradients (14 atoms, 72 k-points): 10 s on 16 vCPUs (AMD EPYC).", "r²SCAN+rVV10 single point (14 atoms, 72 k-points): 13 s on 16 vCPUs (AMD EPYC).", "Together these used 6.1 vCPU-minutes."]}}